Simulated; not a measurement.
{"series": "Metals at charge +4 in amorphous Y₂Si₂O₇", "what_changes": "the metal", "about": "These values are gathered from the members' own records, and the series may have further members that aren't given here. A pair of members is compared in the methods that have both. The methods disagree on it if two put it in opposite orders, each by more than any stated margin, and it's otherwise too close to tell if one is within that margin. Signs are counted likewise. A percentage is null where the mean size is within the margin. Agreement between methods doesn't show that they're right.", "quantities": [{"quantity": "the barrier to moving 10 Å from the lowest site, in eV", "methods_and_checks": ["Plane-wave PAW DFT, at Γ, as means over one to four periodic amorphous cells. The cells were quenched by a learned potential, or built by bond switching with an assumed chemistry and annealed by one, and then relaxed by DFT. r²SCAN found the structures. The other methods are single points at its lowest sites and its one or two highest tops, and may themselves prefer others. DD-PBE0 is PBE0 with 1/ε∞ of exact exchange. The guest is one added atom, and a charge is the whole cell's. The barriers missed their check, as singly charged ions' barriers in SiO₂ and As₂Se₃ were about a quarter too low, and most other films and charges are unchecked. Cells scatter by about 20%, and barriers over 2.8 eV are usually too high, as lower chains are missed."], "members": [{"member": "Zr", "note": "r²SCAN's cells give 5.70 and 5.73. Some have doubts on their state or path.", "r²SCAN": 5.71, "r²SCAN+rVV10": 5.7, "PBEsol": 5.38, "HSE06": 5.77, "DD-PBE0": 5.89}, {"member": "Hf", "note": "r²SCAN's cells give 5.63 and 5.40. Some have doubts on their state or path.", "r²SCAN": 5.52, "r²SCAN+rVV10": 5.5, "PBEsol": 5.08, "HSE06": 5.63, "DD-PBE0": 5.74}], "agreement": {"margin": 0.15, "all methods": {"on_each_member's_sign": {"agree": 2, "disagree": 0}, "on_each_pair's_order": {"agree": 0, "disagree": 0, "too_close_to_tell": 1}}, "r²SCAN+rVV10 against r²SCAN": {"on_each_member's_sign": {"agree": 2, "disagree": 0}, "on_each_pair's_order": {"agree": 1, "disagree": 0}, "mean_difference": -0.015, "mean_absolute_difference_as_percent_of_the_mean_size": 0.3, "mean_absolute_difference_in_changes_between_members_as_percent_of_their_mean_size": 5.3}, "PBEsol against r²SCAN": {"on_each_member's_sign": {"agree": 2, "disagree": 0}, "on_each_pair's_order": {"agree": 1, "disagree": 0}, "mean_difference": -0.385, "mean_absolute_difference_as_percent_of_the_mean_size": 6.9, "mean_absolute_difference_in_changes_between_members_as_percent_of_their_mean_size": 57.9}, "HSE06 against r²SCAN": {"on_each_member's_sign": {"agree": 2, "disagree": 0}, "on_each_pair's_order": {"agree": 0, "disagree": 0, "too_close_to_tell": 1}, "mean_difference": 0.085, "mean_absolute_difference_as_percent_of_the_mean_size": 1.5, "mean_absolute_difference_in_changes_between_members_as_percent_of_their_mean_size": 26.3}, "DD-PBE0 against r²SCAN": {"on_each_member's_sign": {"agree": 2, "disagree": 0}, "on_each_pair's_order": {"agree": 0, "disagree": 0, "too_close_to_tell": 1}, "mean_difference": 0.2, "mean_absolute_difference_as_percent_of_the_mean_size": 3.6, "mean_absolute_difference_in_changes_between_members_as_percent_of_their_mean_size": 21.1}}}]}